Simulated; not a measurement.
{"formula": "CePdSn", "space_group": "Pnma", "property": "a calculation that gave no result", "of": {"calculation": "magnetocrystalline anisotropy", "settings": {"functional": "r2SCAN", "self-consistent": false}}, "method": {"name": "magnetocrystalline anisotropy, for the crystal as relaxed in r²SCAN", "program": "dft"}, "notes": ["The remaining notes are on the crystal's structure and ground state.", "r²SCAN leaves the 4f electron of trivalent Ce at the Fermi level, which can make an insulator a metal. A partly filled 4f shell has several states in r²SCAN, and a calculation can end in one that is up to 0.1 eV per atom above the lowest.", "r²SCAN can give a metal moments that are too large, or that the real one lacks, and can choose the wrong order."], "structure": {"cell": {"a": 7.559, "b": 4.736, "c": 7.964}, "sites": [["Ce", "4c", -0.0135, 0.25, 0.204], ["Pd", "4c", 0.2037, 0.25, 0.5831], ["Sn", "4c", 0.3129, 0.25, 0.9123]], "relaxed_in": "r²SCAN", "starting_structure": "a measured one from the Crystallography Open Database"}, "ground_state": {"method": "r²SCAN", "program": "dft", "energy_above_hull_meV_per_atom": 0, "magnetic_order": "antiferromagnetic"}, "notes_on_the_results": {"notes": ["The anisotropy is not settled, since the spins' response to spin–orbit coupling could not be solved."]}, "run_times": {"this_calculation": ["r²SCAN single point with force-theorem magnetic anisotropy, stopped by an error (24 atoms, 90 k-points, spin-polarised): 5.7 min on 16 vCPUs (AMD EPYC)."]}}